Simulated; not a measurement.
{"material": "amorphous CaMgO₂ on GaN", "family": "amorphous insulators on GaN and silicon carbide", "design": {"channel": "GaN", "host": "Ca", "guest": "Mg", "share": 0.5, "nitrogen": 0}, "what": "one cell of amorphous CaMgO₂", "formula": "Ca30Mg30O60", "method": "Quenched from the melt with the learned potential PET-MAD, which also gave the vibrations, and relaxed with its cell in r²SCAN (our DFT code). The gap with vibrations is from one snapshot, so its difference from the gap at rest is noisy. A gap is at Γ. It passes over one filled level for every 20 anions, and up to as many empty ones that are spread over fewer than ten atoms. The optical permittivity is from r²SCAN in VASP.", "check_against_measurements": {"summary": "Barriers for holes were compared with 18 photoemission values from three groups, mostly of simple oxides on GaN. A change of insulator within one group's values was 0.63 eV off, against 1.03 eV for predicting no change, but among the metal oxides alone it was hardly better than predicting no change. Barriers for electrons failed the same check (1.6 eV off, no better than no change), and oxynitrides, the interface's own dipole and the other properties are unchecked.", "properties": {"barrier for holes": {"bar": "missed, with an error in a change of 0.63 eV, where 0.5 was allowed and predicting no change gives 1.03", "least_change_taken_as_resolved": "0.65 eV"}}, "failed": {"barrier for electrons": "an error in a change of 1.63 eV, against a bar of 0.50 and 1.60 for predicting no change"}}, "known_limit": "Against 12 measured cases on GaN and SiC, ten of this method's conduction edges were within about 0.8 eV, as often high as low. MgO's was about 3 eV too low, and that of an oxide of Al and Ti 1.5 eV too high. So a change in the barrier for electrons between insulators was no better than predicting none.", "caveats": ["By our own rule, a cell is partly crystallised if its cations' strongest Bragg peak is over half a perfect crystal's. Glassy ones have 0.15 to 0.4 of it, and some lie between.", "The hybrid's gaps of these glasses can miss those of real films by about 2 eV either way. Silica's is 9.9 eV against a measured 8.9 (Afanas'ev and Stesmans, 2000), and MgO's barriers on GaN are 2.3 eV for holes and 0.1 for electrons, against a measured 1.2 and 2.8 (Supardan and colleagues, 2019)."], "quench_ps": 13.8, "partly_crystallised": false, "density_g_cm3": 2.685, "optical_permittivity_zz": 2.966, "gap_ev": {"r2scan": 2.895, "hse06": 3.829, "dielectric_dependent_pbe0": 5.307, "dielectric_dependent_pbe0_with_vibrations": 5.159}, "cations": {"Ca": {"anions_around": 5.033, "median_bond_angstrom": 2.332}, "Mg": {"anions_around": 4.2, "median_bond_angstrom": 2.003}}, "largest_force_left_ev_angstrom": 0.041, "structure_from_learned_potential": {"lattice_angstrom": [[12.153, 0.0, 0.0], [0.0, 12.153, 0.0], [0.0, 0.0, 12.153]], "sites_fractional": [["Ca", 0.9168, 0.3989, 0.2812], ["O", 0.192, 0.8536, 0.4728], ["Ca", 0.4867, 0.0931, 0.5046], ["O", 0.0161, 0.2727, 0.708], ["O", 0.8871, 0.0535, 0.54], ["O", 0.2535, 0.3635, 0.5802], ["O", 0.1265, 0.8499, 0.8951], ["Ca", 0.147, 0.6626, 0.8828], ["Mg", 0.699, 0.278, 0.4227], ["Ca", 0.2857, 0.4573, 0.7475], ["O", 0.8209, 0.4167, 0.1231], ["Mg", 0.8667, 0.3386, 0.7528], ["O", 0.6727, 0.0423, 0.9412], ["O", 0.6456, 0.0221, 0.4296], ["Mg", 0.1354, 0.8662, 0.3102], ["O", 0.3182, 0.6992, 0.9692], ["O", 0.9603, 0.209, 0.2899], ["O", 0.5021, 0.8155, 0.821], ["O", 0.9924, 0.9656, 0.0632], ["O", 0.9626, 0.5793, 0.211], ["O", 0.4413, 0.4861, 0.9724], ["Mg", 0.118, 0.856, 0.7402], ["O", 0.4483, 0.4803, 0.418], ["O", 0.7221, 0.8809, 0.6172], ["O", 0.9864, 0.6751, 0.9637], ["Ca", 0.7331, 0.1335, 0.102], ["Mg", 0.3028, 0.1859, 0.9587], ["O", 0.1599, 0.4853, 0.9854], ["Ca", 0.0937, 0.3348, 0.8799], ["Ca", 0.0653, 0.0027, 0.4856], ["Mg", 0.0046, 0.712, 0.1268], ["Mg", 0.2895, 0.9287, 0.5876], ["Mg", 0.6637, 0.2346, 0.6701], ["Mg", 0.8082, 0.3306, 0.9827], ["Mg", 0.3632, 0.5884, 0.3231], ["O", 0.7145, 0.2084, 0.2788], ["Ca", 0.6424, 0.9312, 0.7742], ["Ca", 0.5409, 0.4315, 0.6109], ["Mg", 0.8381, 0.4182, 0.5257], ["O", 0.3009, 0.3031, 0.8384], ["Mg", 0.9462, 0.2077, 0.5681], ["Ca", 0.433, 0.7389, 0.6649], ["Ca", 0.499, 0.9944, 0.0178], ["O", 0.2399, 0.5995, 0.4319], ["Mg", 0.2685, 0.215, 0.5062], ["O", 0.5319, 0.0883, 0.1685], ["O", 0.6509, 0.2864, 0.0317], ["O", 0.7684, 0.9876, 0.2046], ["Ca", 0.8568, 0.0774, 0.3533], ["O", 0.4059, 0.5543, 0.6473], ["Ca", 0.3222, 0.8721, 0.8726], ["O", 0.5332, 0.3589, 0.2245], ["O", 0.3193, 0.0913, 0.6019], ["Mg", 0.3226, 0.494, 0.5167], ["Ca", 0.1596, 0.134, 0.7104], ["Ca", 0.4164, 0.1566, 0.7518], ["Ca", 0.5055, 0.6837, 0.9594], ["Mg", 0.9678, 0.847, 0.9453], ["Ca", 0.3061, 0.8038, 0.1429], ["Ca", 0.1337, 0.5669, 0.2804], ["O", 0.3687, 0.194, 0.3837], ["O", 0.3457, 0.2345, 0.1105], ["Ca", 0.1538, 0.6938, 0.5723], ["Ca", 0.3474, 0.0875, 0.2257], ["Ca", 0.784, 0.6324, 0.2013], ["O", 0.7636, 0.2215, 0.8039], ["O", 0.1156, 0.5181, 0.7161], ["Mg", 0.7273, 0.0368, 0.5672], ["O", 0.9856, 0.3728, 0.4853], ["O", 0.669, 0.7147, 0.336], ["O", 0.7857, 0.2606, 0.5611], ["O", 0.9958, 0.9452, 0.3225], ["O", 0.0135, 0.7431, 0.6924], ["O", 0.8729, 0.1834, 0.0029], ["O", 0.1403, 0.2044, 0.0079], ["O", 0.5938, 0.5854, 0.1632], ["O", 0.545, 0.3161, 0.7561], ["O", 0.7516, 0.4311, 0.386], ["Mg", 0.6888, 0.349, 0.1859], ["Ca", 0.609, 0.5393, 0.3484], ["O", 0.859, 0.78, 0.1217], ["Mg", 0.4549, 0.3489, 0.8899], ["Mg", 0.5036, 0.2362, 0.1044], ["Mg", 0.3439, 0.8341, 0.3928], ["O", 0.3236, 0.5209, 0.1818], ["O", 0.8234, 0.4739, 0.6705], ["Mg", 0.5597, 0.7365, 0.2155], ["Mg", 0.0903, 0.3887, 0.6093], ["O", 0.559, 0.281, 0.5017], ["O", 0.109, 0.3847, 0.2683], ["O", 0.1383, 0.7449, 0.2048], ["O", 0.8493, 0.9219, 0.8533], ["O", 0.4361, 0.87, 0.5229], ["Mg", 0.0719, 0.2775, 0.3804], ["O", 0.2802, 0.9293, 0.282], ["Mg", 0.3008, 0.551, 0.0254], ["Mg", 0.6378, 0.0601, 0.2795], ["Ca", 0.7329, 0.8834, 0.042], ["Ca", 0.2171, 0.3533, 0.1296], ["O", 0.4196, 0.7332, 0.2924], ["O", 0.275, 0.0626, 0.8417], ["Mg", 0.8291, 0.0853, 0.883], ["O", 0.0777, 0.9834, 0.6659], ["Ca", 0.6257, 0.84, 0.4644], ["O", 0.1106, 0.1806, 0.503], ["Ca", 0.1558, 0.0078, 0.9844], ["Ca", 0.9714, 0.5035, 0.0374], ["Mg", 0.4639, 0.3218, 0.3678], ["Ca", 0.8998, 0.8946, 0.6698], ["O", 0.9163, 0.4121, 0.8894], ["O", 0.3236, 0.9594, 0.0454], ["O", 0.4728, 0.1837, 0.9343], ["O", 0.5639, 0.8184, 0.0761], ["O", 0.2648, 0.8035, 0.6968], ["Ca", 0.9371, 0.5818, 0.7622], ["Mg", 0.6272, 0.1994, 0.8917], ["O", 0.5984, 0.0864, 0.6685], ["Mg", 0.4798, 0.4785, 0.1319], ["Ca", 0.0031, 0.1506, 0.1203], ["Mg", 0.9121, 0.9129, 0.1924]]}, "structure_after_r2scan": {"lattice_angstrom": [[12.371, -0.235, -0.063], [-0.235, 11.924, 0.026], [-0.063, 0.026, 12.126]], "sites_fractional": [["Ca", 0.9191, 0.396, 0.2812], ["O", 0.1843, 0.8546, 0.4734], ["Ca", 0.4833, 0.0895, 0.5033], ["O", 0.0164, 0.2722, 0.7094], ["O", 0.8832, 0.0468, 0.5379], ["O", 0.2495, 0.3652, 0.5788], ["O", 0.1242, 0.8503, 0.8937], ["Ca", 0.1474, 0.6635, 0.887], ["Mg", 0.6962, 0.2754, 0.4187], ["Ca", 0.2815, 0.46, 0.7486], ["O", 0.8237, 0.4202, 0.1224], ["Mg", 0.8717, 0.3362, 0.7536], ["O", 0.6733, 0.0428, 0.9412], ["O", 0.641, 0.0239, 0.4287], ["Mg", 0.1356, 0.8703, 0.3081], ["O", 0.3168, 0.7005, 0.9688], ["O", 0.9616, 0.2062, 0.2861], ["O", 0.4924, 0.8253, 0.8228], ["O", 0.9945, 0.9593, 0.0654], ["O", 0.9685, 0.5797, 0.2163], ["O", 0.4438, 0.4897, 0.9723], ["Mg", 0.1124, 0.86, 0.7382], ["O", 0.4468, 0.4812, 0.4207], ["O", 0.7126, 0.883, 0.6199], ["O", 0.9874, 0.6741, 0.9653], ["Ca", 0.7373, 0.136, 0.1011], ["Mg", 0.3068, 0.1844, 0.9593], ["O", 0.1616, 0.4819, 0.9858], ["Ca", 0.0903, 0.3291, 0.886], ["Ca", 0.0575, 0.9953, 0.4907], ["Mg", 0.0042, 0.7166, 0.1284], ["Mg", 0.287, 0.929, 0.5827], ["Mg", 0.6627, 0.2404, 0.667], ["Mg", 0.8096, 0.3341, 0.9811], ["Mg", 0.3706, 0.5891, 0.3213], ["O", 0.7189, 0.2085, 0.2757], ["Ca", 0.6365, 0.9356, 0.774], ["Ca", 0.5306, 0.4325, 0.6115], ["Mg", 0.8402, 0.4136, 0.523], ["O", 0.3049, 0.3032, 0.8362], ["Mg", 0.9463, 0.202, 0.5695], ["Ca", 0.4237, 0.7447, 0.6672], ["Ca", 0.5025, 0.99, 0.0168], ["O", 0.2502, 0.613, 0.4303], ["Mg", 0.2664, 0.2141, 0.503], ["O", 0.533, 0.0856, 0.1688], ["O", 0.6543, 0.2882, 0.0304], ["O", 0.7689, 0.9856, 0.2018], ["Ca", 0.8559, 0.0756, 0.353], ["O", 0.4048, 0.5568, 0.6502], ["Ca", 0.3165, 0.8767, 0.872], ["O", 0.5384, 0.357, 0.2278], ["O", 0.3176, 0.0928, 0.6018], ["Mg", 0.3217, 0.4998, 0.5166], ["Ca", 0.1625, 0.1381, 0.7098], ["Ca", 0.4157, 0.1551, 0.7518], ["Ca", 0.5, 0.6874, 0.9549], ["Mg", 0.9674, 0.8459, 0.9422], ["Ca", 0.3106, 0.8045, 0.1448], ["Ca", 0.1391, 0.5713, 0.2799], ["O", 0.3661, 0.1935, 0.3829], ["O", 0.3539, 0.241, 0.1083], ["Ca", 0.1459, 0.6916, 0.5739], ["Ca", 0.3519, 0.0861, 0.2227], ["Ca", 0.7887, 0.6244, 0.2105], ["O", 0.7626, 0.2224, 0.802], ["O", 0.117, 0.5251, 0.7094], ["Mg", 0.7246, 0.0432, 0.5661], ["O", 0.9853, 0.3705, 0.4841], ["O", 0.6701, 0.7138, 0.343], ["O", 0.7845, 0.2497, 0.5554], ["O", 0.9959, 0.9429, 0.3214], ["O", 0.0063, 0.7451, 0.6867], ["O", 0.8775, 0.1867, 0.0013], ["O", 0.1446, 0.2015, 0.013], ["O", 0.5998, 0.5809, 0.1694], ["O", 0.5486, 0.3188, 0.7573], ["O", 0.7574, 0.4318, 0.3805], ["Mg", 0.6909, 0.3538, 0.1861], ["Ca", 0.6118, 0.5349, 0.3533], ["O", 0.8562, 0.7732, 0.1238], ["Mg", 0.4568, 0.351, 0.8888], ["Mg", 0.509, 0.2346, 0.103], ["Mg", 0.3375, 0.823, 0.3942], ["O", 0.3293, 0.5197, 0.1809], ["O", 0.8285, 0.4691, 0.6683], ["Mg", 0.5668, 0.735, 0.2164], ["Mg", 0.0899, 0.3894, 0.6081], ["O", 0.5614, 0.2858, 0.5001], ["O", 0.1132, 0.3858, 0.2689], ["O", 0.1417, 0.7476, 0.2008], ["O", 0.8463, 0.9203, 0.8567], ["O", 0.4288, 0.872, 0.5231], ["Mg", 0.0711, 0.2765, 0.3804], ["O", 0.2831, 0.9274, 0.2845], ["Mg", 0.304, 0.5482, 0.0241], ["Mg", 0.6397, 0.0567, 0.2767], ["Ca", 0.7355, 0.8783, 0.0378], ["Ca", 0.2212, 0.3494, 0.1338], ["O", 0.4267, 0.738, 0.2908], ["O", 0.2714, 0.0628, 0.8416], ["Mg", 0.8256, 0.0867, 0.8826], ["O", 0.0636, 0.9908, 0.674], ["Ca", 0.6168, 0.8379, 0.4663], ["O", 0.1091, 0.1778, 0.5026], ["Ca", 0.1575, 0.0049, 0.9895], ["Ca", 0.9777, 0.5026, 0.0422], ["Mg", 0.4632, 0.3224, 0.3676], ["Ca", 0.8902, 0.8929, 0.6719], ["O", 0.9215, 0.414, 0.8893], ["O", 0.3259, 0.9648, 0.0472], ["O", 0.4745, 0.1817, 0.9333], ["O", 0.5665, 0.8161, 0.0741], ["O", 0.2568, 0.806, 0.6964], ["Ca", 0.9403, 0.5808, 0.7627], ["Mg", 0.6264, 0.2019, 0.8889], ["O", 0.5933, 0.089, 0.6675], ["Mg", 0.4818, 0.4757, 0.133], ["Ca", 0.0038, 0.1457, 0.1194], ["Mg", 0.9085, 0.9102, 0.1935]]}, "run_times": ["r²SCAN and HSE06 on the channel's crystal in our DFT code (4 atoms): 11 s on 16 vCPUs (Intel Xeon).", "melt, quench and vibrations of the glass with PET-MAD, 6 runs (120 atoms): 2,224 to 3,639 s each on 4 vCPUs (AMD EPYC).", "r²SCAN relaxation of the glass in our DFT code, 6 runs (120 atoms): 100 to 439 s each on 16 vCPUs (AMD EPYC, Intel Xeon).", "levels of the glass in our DFT code, once with HSE06 and twice with dielectric-dependent PBE0, 6 runs (120 atoms): 294 to 620 s each on 16 vCPUs (AMD EPYC).", "melt and quench of the insulator on the channel with PET-MAD, 10 runs (305 atoms): 1,133 to 4,837 s each on 16 vCPUs (AMD EPYC, Intel Xeon).", "r²SCAN relaxation of the stack in our DFT code, 10 runs (395 atoms): 416 to 1,172 s each on 16 vCPUs (AMD EPYC, Intel Xeon)."]}